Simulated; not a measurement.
{"formula": "WMoC2", "space_group": "Pmm2", "property": "optical response and colour of a metal", "method": {"name": "r²SCAN", "program": "dft", "known_error": "In our tests on 21 metals, its reflectance near 633 nm missed the measured one by 4 percentage points in the median, but by 19 to 28 in copper, TiN and AuAl₂, and in an earlier test by 38 in VN."}, "notes": ["The spectrum is that of independent particles, without local fields or spin–orbit coupling. The free electrons' damping isn't calculated, but taken as 0.1 eV. The transitions between bands are smeared by 0.1 eV, and their lifetimes, which would smooth peaks and dips, are left out.", "A reflectance is a flat surface's at normal incidence, and the colour is that of its mirror reflection in daylight. They and ε are means over polarisations. The film is free-standing and has that mean ε, and the sunlight is AM1.5G. The sphere is far smaller than the wavelength, and a value for a range is a mean over photon energy.", "The lowest plasmon is taken as the first energy at which ε₁ rises through zero with an ε₂ under 2, or under 5 if that zero is sharp."], "values": {"unscreened_plasma_energy_of_free_electrons_eV": 3.62, "least_unscreened_plasma_energy_over_polarisations_eV": 3.38, "polarisation_of_plasmon_and_onset": "none, as they are those of the mean ε", "lowest_plasmon_eV": null, "interband_onset_eV": null, "reflectance_percent": {"450 nm": 51, "550 nm": 47, "633 nm": 45, "650 nm": 45}, "permittivity_at_633_nm": {"ε1": 20, "ε2": 13}, "interband_ε2": {"0.5 eV": 3.8, "0.75 eV": 4.1, "1 eV": 7.1, "1.25 eV": 9.6, "1.5 eV": 11, "2 eV": 13, "3 eV": 24, "5 eV": 13}, "colour_CIELAB": {"L*": 74, "a*": 0, "b*": -4, "C*": 4}, "sunlight_absorbed_by_an_opaque_piece_percent": 54, "daylight_through_a_10_nm_film_percent": 23, "width_of_hyperbolic_range_eV": 0.0, "absorption_of_a_small_sphere_in_water_um2_per_um3": {"400 to 700 nm": 5.3, "700 to 1350 nm": 2.8}, "mean_interband_ε2_from_800_to_2500_nm": 7.1}, "structure": {"cell": {"a": 2.827, "b": 2.913, "c": 5.043}, "sites": [["W", "1a", 0, 0, 0], ["Mo", "1b", 0, 0.5, 0.4988], ["C", "1c", 0.5, 0, 0.3311], ["C", "1d", 0.5, 0.5, 0.8347]], "relaxed_in": "r²SCAN", "starting_structure": "a calculated one from the Materials Project"}, "ground_state": {"method": "r²SCAN", "program": "dft", "energy_above_hull_meV_per_atom": 1, "magnetic_order": "none"}, "notes_on_the_results": {"notes": ["The free electrons' plasma energy is 3.62 eV (3.4 along a, 3.7 along b and 3.8 along c). The mean ε₁ first rises through zero at 0.70 eV, but with an ε₂ of 7.6 that is too damped to count as a plasmon. The mean ε has no plasmon up to 24 eV.", "Up to 8 eV, the mean ε₂ of the transitions between bands has local peaks of 24 at 3.1 eV and 15 at 7.0 eV. It is already over 1 at 0.3 eV, the lowest energy that is looked at, so no onset is given.", "At 633 nm, depending on the polarisation, it reflects 48% along a, 44% along b and 43% along c, a contrast of 5 points.", "Between 0.5 and 5 eV, a small sphere of it in water absorbs with its most prominent peak at 0.72 eV, where its cross-section for each volume is 6.2 μm² per μm³ and ε is −2.3 + 9.0i for the polarisation that absorbs most. By 5 eV that cross-section has risen further, to 39. The sphere's plasmon needs ε₁ near −3.5 and a small ε₂.", "From 4.24 eV to 5.23 eV, ε₁ is negative for one polarisation and positive for another, and that is the widest of several such stretches. But to count as hyperbolic it has to be larger in size than ε₂ in both, and no such range is 0.05 eV wide. Within that stretch it comes nearest at 4.60 eV, where ε is 5.6 + 16i along a, −2.3 + 15i along b and −1.0 + 17i along c."]}, "run_times": {"this_property": ["r²SCAN single point with independent-particle optics (4 atoms, 1,452 k-points, 726-point k-mesh for the optics, 44 bands, k·p interpolation between the k-points): 35 s on 4 vCPUs (AMD EPYC)."]}}